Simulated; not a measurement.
{"formula": "CsSCN", "space_group": "Pnma", "property": "surface energy and band edges", "of": {"face": "(0 0 1)", "termination": "S, with Cs at 0.68 Å beneath it as cut"}, "method": {"name": "r²SCAN+rVV10 on a slab, with HSE06 for the band edges that are marked so", "program": "dft", "known_error": "In our tests on ten faces, ionisation energies were on average 0.4 eV off in HSE06 and 0.8 in r²SCAN, and up to 1.1 and 1.7 too low (MgO), and seven faces' affinities 0.3 and 0.4 eV off on average, and up to 0.9 and 1.2; the surface energy is untested."}, "notes": ["The cut breaks 12.3 Cs–S (3.72 to 3.83 Å) and 4.1 Cs–N (3.13 Å) bonds per nm², for the two new faces together.", "The slab is bare and stoichiometric. A learned potential (PET-OMat) chose its cut and starting positions, from which r²SCAN+rVV10 relaxed it, with its middle held. A reconstruction may have been missed.", "The remaining notes are on the crystal's structure and ground state.", "The gap in r²SCAN+rVV10 is typically 20 to 30% too narrow, by our tests."], "values": {"surface_energy_J_per_m2": 0.22, "ionisation_energy_eV": 5.68, "electron_affinity_eV": 1.02, "ionisation_energy_hse06_eV": 6.13, "electron_affinity_hse06_eV": 0.68, "gap_at_face_eV": 4.65, "tensile_surface_stress_averaged_over_directions_N_per_m": 0.0, "outer_atoms_move_out_from_slab_middle_A": {"S": -0.05}}, "structure": {"cell": {"a": 7.885, "b": 6.186, "c": 8.346}, "sites": [["Cs", "4c", 0.1768, 0.25, 0.1094], ["C", "4c", 0.1697, 0.25, 0.5605], ["N", "4c", 0.2845, 0.25, 0.4698], ["S", "4c", 0.0153, 0.25, 0.6906]], "relaxed_in": "r²SCAN+rVV10", "starting_structure": "a calculated one from the Materials Project", "slab": {"atoms": 48, "thickness_A": 25.0, "surface_cell": {"a": 6.19, "b": 7.88, "gamma": 90.0}}}, "ground_state": {"method": "r²SCAN+rVV10", "program": "dft", "energy_above_hull_meV_per_atom": 9, "magnetic_order": "none"}, "run_times": {"this_property": ["The learned potential PET-OMat, first guess at the structure, which DFT may not use (16 atoms): 9 s on 4 vCPUs (Intel Xeon).", "The learned potential PET-OMat, screening and relaxations of candidate slabs, 3 runs (at most 128 atoms): from 56 s (1 face) to 7.2 min (12 faces) on 16 vCPUs, summing to 9.9 min.", "r²SCAN+rVV10 relaxation in a fixed cell, 8 runs (cell with vacuum): from 20 s (32 atoms, 9 k-points, 5 steps) to 36 s (48 atoms, 6 k-points, 5 steps) on 16 vCPUs (Intel Xeon), summing to 3.7 min.", "r²SCAN+rVV10 single point, 8 runs (cell with vacuum): from 11 s (32 atoms, 9 k-points) to 40 s (48 atoms, 12 k-points) on 16 vCPUs (Intel Xeon), summing to 2.8 min.", "r²SCAN+rVV10 single point, 7 runs: from 7 s (16 atoms, 36 k-points) to 41 s (32 atoms, 4 k-points, cell with vacuum) on 4 vCPUs, summing to 2.3 min.", "r²SCAN+rVV10 single point with band energies, 4 runs (48 atoms, bands at 16 k-points, cell with vacuum): from 32 s (9 k-points) to 54 s (12 k-points) on 16 vCPUs (Intel Xeon), summing to 3.0 min.", "r²SCAN+rVV10 single point with band energies, 2 runs (16 atoms, bands at 1 k-point): 19 s (3×3×3 k-mesh) and 19 s (16 k-points) on 4 vCPUs (Intel Xeon).", "HSE06 single point with band energies (16 atoms, 3×3×3 k-mesh, bands at 2 k-points): 16 s on 16 vCPUs (Intel Xeon).", "HSE06 single point, 4 runs (32 atoms, 4 k-points, cell with vacuum): 22 to 44 s each on 16 vCPUs, summing to 2.0 min.", "Together these used 6.0 vCPU-hours.", "These runs were for 4 cuts of its faces together."]}}